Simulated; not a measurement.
{"formula": "Mg3Zn2Sn", "space_group": "P4/mmm", "property": "relaxed structure and formation energy", "method": {"name": "r²SCAN", "program": "dft", "known_error": "On alloys and other crystals with few anions or none in our tests, it missed measured formation enthalpies by 0.05 eV per atom and volumes by 1.5% on average. Its competing phases and elements may have used any of our builds. Put on one zero, their energies agreed within 0.13 meV per atom in nine of ten, but about one magnetic run in fifty ended in another state."}, "notes": ["A learned potential took the relaxation's first steps, and DFT finished it. No distortion of lower symmetry was looked for, except any that an order of spins or orbitals brings, so the crystal may be unstable against one.", "The values with spin–orbit coupling rest on a further run, with no atom moved. All the others leave it out.", "The hull is built from a list of measured and predicted phases of these elements, in the same method. Most of those were relaxed by a learned potential and then loosely by DFT, which in a few left the potential's cell as it was.", "The states at the Fermi level are averaged over about 0.1 eV.", "A label such as Mg1 counts that element's sites, in the structure's order.", "The formation energy is relative to hcp Mg, hcp Zn and grey Sn.", "Our list of phases has no other structure of this formula, so none was compared.", "r²SCAN puts grey tin, the reference for Sn, about 0.1 eV per atom too far below white tin, the metal (against the real difference in Mehl et al., arXiv:2010.07168). So a metal's formation energy can be about 0.1 eV too high for each Sn atom, as our fit to measured intermetallics also finds, with a wide scatter. That changes its energy above the hull only where elemental Sn is a competing phase."], "values": {"formation_energy_eV_per_atom": -0.059, "energy_above_hull_meV_per_atom": 153, "cohesive_energy_eV_per_atom": 1.95, "band_gap_eV": 0.0, "states_at_fermi_level_per_eV_per_atom": 0.35, "unenhanced_sommerfeld_coefficient_mJ_per_K2_per_mol_of_atoms": 0.83, "density_g_per_cm3": 4.59, "volume_Å3_per_atom": 19.43, "magnetic_order": "none", "formation_energy_with_spin_orbit_eV_per_atom": -0.059, "band_gap_with_spin_orbit_eV": 0.0, "states_at_fermi_level_with_spin_orbit_per_eV_per_atom": 0.36, "dimensions_of_bonding": 3, "is_polar": false, "nearest_neighbours_Å": {"Mg–Zn": 2.8, "Mg–Sn": 3.18}, "neighbours": {"Mg1": "8 Zn at 2.80 Å and 6 Mg (2 at 3.19 and 4 at 3.30 Å)", "Mg2": "4 Zn at 2.85 Å, 4 Sn at 3.18 Å and 5 Mg (1 at 3.19 and 4 at 3.30 Å)", "Zn": "8 Mg (4 at 2.80 and 4 at 2.85 Å) and 5 Zn (1 at 3.11 and 4 at 3.30 Å)", "Sn": "8 Mg at 3.18 Å and 4 Sn at 3.30 Å [cuboctahedron]"}, "shortest_distances_of_other_pairs_Å": {"Zn–Sn": 3.8}, "lowest_mixture_of_other_formulas": [{"formula": "Mg2Sn", "space_group": "Fm-3m", "share_of_atoms": 0.5, "formation_energy_eV_per_atom": -0.26, "structure_is_from": "the Materials Project"}, {"formula": "MgZn2", "space_group": "P6_3/mmc", "share_of_atoms": 0.5, "formation_energy_eV_per_atom": -0.165, "structure_is_from": "the Materials Project"}], "energy_above_that_mixture_meV_per_atom": 153}, "structure": {"cell": {"a": 3.299, "c": 10.71}, "sites": [["Mg", "1a", 0, 0, 0], ["Mg", "2g", 0, 0, 0.2982], ["Zn", "2h", 0.5, 0.5, 0.1451], ["Sn", "1d", 0.5, 0.5, 0.5]], "relaxed_in": "r²SCAN", "before_relaxation": {"source": "a calculated one from the Alexandria database", "space_group": "P4/mmm", "cell": {"a": 3.346, "c": 10.772}, "sites": [["Mg", "1a", 0, 0, 0], ["Mg", "2g", 0, 0, 0.2986], ["Zn", "2h", 0.5, 0.5, 0.1467], ["Sn", "1d", 0.5, 0.5, 0.5]]}}, "notes_on_the_results": {"notes": ["No lower state came from starting with parallel spins."]}, "run_times": {"relaxation_and_ground_state": ["The learned potential PET-MAD, first guess at the structure, which DFT may not use (6 atoms): 12 s on 4 vCPUs (Intel Xeon).", "r²SCAN single point, 5 runs (6 atoms): from 5 s (288 k-points, light settings) to 10 s (72 k-points, spin-polarised) on 4 vCPUs (AMD EPYC), summing to 40 s.", "r²SCAN relaxation (6 atoms, 324 k-points, 10 steps): 16 s on 4 vCPUs (AMD EPYC).", "r²SCAN single point with band energies (6 atoms, 392 k-points, bands at 198 k-points): 13 s on 4 vCPUs (AMD EPYC).", "r²SCAN single point with density of states (6 atoms, 243 k-points, 1,944-point k-mesh for the density of states): 8 s on 4 vCPUs (AMD EPYC).", "r²SCAN+SOC single point with density of states (6 atoms, 243 k-points, 1,944-point k-mesh for the density of states): 14 s on 16 vCPUs (AMD EPYC).", "Together these used 9.7 vCPU-minutes."]}}